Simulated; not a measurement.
{"material": "amorphous Si₀.₉Lu₀.₁O₁.₉₅ on GaN", "family": "amorphous insulators on GaN and silicon carbide", "design": {"channel": "GaN", "host": "Si", "guest": "Lu", "share": 0.1, "nitrogen": 0}, "what": "one periodic stack of amorphous Si₀.₉Lu₀.₁O₁.₉₅ and GaN(0001), with two interfaces", "formula": "Ga120Lu4H18N120O87Si36", "method": "Quenched from the melt with the learned potential PET-MAD, and partly relaxed in r²SCAN with the channel's inner planes held. The barriers use this stack's line-up, HSE06 edges for the channel, and dielectric-dependent PBE0 edges for the vibrating glass. The channel is two mirrored halves, whose backs are capped with hydrogen and face each other across a gap.", "check_against_measurements": {"summary": "Barriers for holes were compared with 18 photoemission values from three groups, mostly of simple oxides on GaN. A change of insulator within one group's values was 0.63 eV off, against 1.03 eV for predicting no change, but among the metal oxides alone it was hardly better than predicting no change. Barriers for electrons failed the same check (1.6 eV off, no better than no change), and oxynitrides, the interface's own dipole and the other properties are unchecked.", "properties": {"barrier for holes": {"bar": "missed, with an error in a change of 0.63 eV, where 0.5 was allowed and predicting no change gives 1.03", "least_change_taken_as_resolved": "0.65 eV"}}, "failed": {"barrier for electrons": "an error in a change of 1.63 eV, against a bar of 0.50 and 1.60 for predicting no change"}}, "known_limit": "Against 12 measured cases on GaN and SiC, ten of this method's conduction edges were within about 0.8 eV, as often high as low. MgO's was about 3 eV too low, and that of an oxide of Al and Ti 1.5 eV too high. So a change in the barrier for electrons between insulators was no better than predicting none.", "caveats": ["By our own rule, a cell is partly crystallised if its cations' strongest Bragg peak is over half a perfect crystal's. Glassy ones have 0.15 to 0.4 of it, and some lie between.", "The hybrid's gaps of these glasses can miss those of real films by about 2 eV either way. Silica's is 9.9 eV against a measured 8.9 (Afanas'ev and Stesmans, 2000), and MgO's barriers on GaN are 2.3 eV for holes and 0.1 for electrons, against a measured 1.2 and 2.8 (Supardan and colleagues, 2019)."], "against_photoemission": "This very pair wasn't compared. In the check's SiO₂ on GaN, the barrier for holes is within 0.1 eV of the median of 2 series of measurements (whose values span 1.2 eV). This design may miss by another amount.", "quench_ps": 13.8, "partly_crystallised": false, "strongest_bragg_peak_of_the_cations": 0.233, "barriers_ev": {"electrons": 3.823, "holes": 1.934}, "r2scan_gap_at_one_k_point_ev": 2.182, "largest_force_left_ev_angstrom": 0.114, "structure_from_learned_potential": {"lattice_angstrom": [[9.567, 5.524, 0.0], [-9.567, 5.524, 0.0], [0.0, 0.0, 47.12]], "sites_fractional": [["Ga", 0.0112, 0.4977, 0.599], ["Ga", 0.1589, 0.8269, 0.5977], ["Ga", 0.998, 0.0028, 0.5939], ["Ga", 0.1744, 0.3349, 0.5936], ["Ga", 0.3418, 0.6853, 0.5988], ["Ga", 0.3333, 0.1637, 0.5903], ["Ga", 0.5092, 0.5021, 0.5903], ["Ga", 0.6729, 0.8389, 0.5958], ["Ga", 0.5099, 0.0068, 0.592], ["Ga", 0.6712, 0.3398, 0.5965], ["Ga", 0.8569, 0.6716, 0.5979], ["Ga", 0.8413, 0.1705, 0.5942], ["N", 0.1697, 0.6675, 0.5835], ["N", 0.3307, 0.9926, 0.5818], ["N", 0.1656, 0.1673, 0.58], ["N", 0.3424, 0.5102, 0.5848], ["N", 0.5071, 0.8349, 0.5809], ["N", 0.5046, 0.3348, 0.5799], ["N", 0.6807, 0.6683, 0.5843], ["N", 0.8328, 0.0021, 0.58], ["N", 0.6771, 0.1788, 0.5813], ["N", 0.8454, 0.5022, 0.5837], ["N", 0.0052, 0.839, 0.5808], ["N", 0.0105, 0.338, 0.5806], ["Ga", 0.1664, 0.6664, 0.5416], ["Ga", 0.3316, 0.9968, 0.5401], ["Ga", 0.165, 0.1663, 0.5392], ["Ga", 0.3334, 0.5022, 0.5406], ["Ga", 0.5006, 0.8324, 0.5402], ["Ga", 0.5016, 0.3332, 0.5389], ["Ga", 0.6711, 0.6691, 0.5408], ["Ga", 0.8331, 0.0005, 0.5397], ["Ga", 0.669, 0.1693, 0.5401], ["Ga", 0.8359, 0.5006, 0.5416], ["Ga", 0.001, 0.8339, 0.5401], ["Ga", 0.0007, 0.3345, 0.5401], ["N", 0.0, 0.5, 0.5267], ["N", 0.1667, 0.8333, 0.5267], ["N", 0.0, 0.0, 0.5267], ["N", 0.1667, 0.3333, 0.5267], ["N", 0.3333, 0.6667, 0.5267], ["N", 0.3333, 0.1667, 0.5267], ["N", 0.5, 0.5, 0.5267], ["N", 0.6667, 0.8333, 0.5267], ["N", 0.5, 0.0, 0.5267], ["N", 0.6667, 0.3333, 0.5267], ["N", 0.8333, 0.6667, 0.5267], ["N", 0.8333, 0.1667, 0.5267], ["Ga", 0.0, 0.5, 0.4852], ["Ga", 0.1667, 0.8333, 0.4852], ["Ga", 0.0, 0.0, 0.4852], ["Ga", 0.1667, 0.3333, 0.4852], ["Ga", 0.3333, 0.6667, 0.4852], ["Ga", 0.3333, 0.1667, 0.4852], ["Ga", 0.5, 0.5, 0.4852], ["Ga", 0.6667, 0.8333, 0.4852], ["Ga", 0.5, 0.0, 0.4852], ["Ga", 0.6667, 0.3333, 0.4852], ["Ga", 0.8333, 0.6667, 0.4852], ["Ga", 0.8333, 0.1667, 0.4852], ["N", 0.1667, 0.6667, 0.4716], ["N", 0.3333, 1.0, 0.4716], ["N", 0.1667, 0.1667, 0.4716], ["N", 0.3333, 0.5, 0.4716], ["N", 0.5, 0.8333, 0.4716], ["N", 0.5, 0.3333, 0.4716], ["N", 0.6667, 0.6667, 0.4716], ["N", 0.8333, 1.0, 0.4716], ["N", 0.6667, 0.1667, 0.4716], ["N", 0.8333, 0.5, 0.4716], ["N", 0.0, 0.8333, 0.4716], ["N", 1.0, 0.3333, 0.4716], ["Ga", 0.1667, 0.6667, 0.4301], ["Ga", 0.3333, 1.0, 0.4301], ["Ga", 0.1667, 0.1667, 0.4301], ["Ga", 0.3333, 0.5, 0.4301], ["Ga", 0.5, 0.8333, 0.4301], ["Ga", 0.5, 0.3333, 0.4301], ["Ga", 0.6667, 0.6667, 0.4301], ["Ga", 0.8333, 1.0, 0.4301], ["Ga", 0.6667, 0.1667, 0.4301], ["Ga", 0.8333, 0.5, 0.4301], ["Ga", 0.0, 0.8333, 0.4301], ["Ga", 1.0, 0.3333, 0.4301], ["N", 0.0, 0.5, 0.4165], ["N", 0.1667, 0.8333, 0.4165], ["N", 0.0, 0.0, 0.4165], ["N", 0.1667, 0.3333, 0.4165], ["N", 0.3333, 0.6667, 0.4165], ["N", 0.3333, 0.1667, 0.4165], ["N", 0.5, 0.5, 0.4165], ["N", 0.6667, 0.8333, 0.4165], ["N", 0.5, 0.0, 0.4165], ["N", 0.6667, 0.3333, 0.4165], ["N", 0.8333, 0.6667, 0.4165], ["N", 0.8333, 0.1667, 0.4165], ["Ga", 0.0, 0.5, 0.375], ["Ga", 0.1667, 0.8333, 0.375], ["Ga", 0.0, 0.0, 0.375], ["Ga", 0.1667, 0.3333, 0.375], ["Ga", 0.3333, 0.6667, 0.375], ["Ga", 0.3333, 0.1667, 0.375], ["Ga", 0.5, 0.5, 0.375], ["Ga", 0.6667, 0.8333, 0.375], ["Ga", 0.5, 0.0, 0.375], ["Ga", 0.6667, 0.3333, 0.375], ["Ga", 0.8333, 0.6667, 0.375], ["Ga", 0.8333, 0.1667, 0.375], ["N", 0.1667, 0.6667, 0.3614], ["N", 0.3333, 1.0, 0.3614], ["N", 0.1667, 0.1667, 0.3614], ["N", 0.3333, 0.5, 0.3614], ["N", 0.5, 0.8333, 0.3614], ["N", 0.5, 0.3333, 0.3614], ["N", 0.6667, 0.6667, 0.3614], ["N", 0.8333, 1.0, 0.3614], ["N", 0.6667, 0.1667, 0.3614], ["N", 0.8333, 0.5, 0.3614], ["N", 0.0, 0.8333, 0.3614], ["N", 1.0, 0.3333, 0.3614], ["H", 0.3333, 1.0, 0.3397], ["H", 0.1667, 0.1667, 0.3397], ["H", 0.3333, 0.5, 0.3397], ["H", 0.5, 0.8333, 0.3397], ["H", 0.6667, 0.6667, 0.3397], ["H", 0.6667, 0.1667, 0.3397], ["H", 0.8333, 0.5, 0.3397], ["H", 0.0, 0.8333, 0.3397], ["H", 1.0, 0.3333, 0.3397], ["Ga", 0.0006, 0.4984, 0.0032], ["Ga", 0.1687, 0.836, 0.0063], ["Ga", 0.9961, 0.995, 0.001], ["Ga", 0.1671, 0.3288, 0.9989], ["Ga", 0.3356, 0.665, 0.9997], ["Ga", 0.3267, 0.1757, 0.9998], ["Ga", 0.5081, 0.5058, 0.9963], ["Ga", 0.6691, 0.8358, 0.999], ["Ga", 0.4954, 0.0047, 0.9968], ["Ga", 0.6672, 0.334, 0.9999], ["Ga", 0.8336, 0.6667, 0.0039], ["Ga", 0.8318, 0.1676, 0.0007], ["N", 0.1695, 0.6648, 0.0143], ["N", 0.3343, 0.01, 0.0138], ["N", 0.1568, 0.1619, 0.0151], ["N", 0.3374, 0.4989, 0.0117], ["N", 0.4996, 0.8375, 0.0117], ["N", 0.5022, 0.3378, 0.0122], ["N", 0.6682, 0.6692, 0.0142], ["N", 0.8323, 0.0014, 0.0134], ["N", 0.6622, 0.1657, 0.0128], ["N", 0.8328, 0.4988, 0.0147], ["N", 0.9979, 0.831, 0.0165], ["N", 0.9987, 0.3325, 0.0153], ["Ga", 0.1675, 0.6653, 0.056], ["Ga", 0.3359, 0.0036, 0.0553], ["Ga", 0.1653, 0.1661, 0.0556], ["Ga", 0.3342, 0.4993, 0.054], ["Ga", 0.5004, 0.8347, 0.054], ["Ga", 0.5005, 0.3347, 0.0543], ["Ga", 0.6656, 0.6667, 0.0552], ["Ga", 0.8332, 0.0002, 0.0549], ["Ga", 0.6659, 0.1662, 0.0545], ["Ga", 0.8329, 0.4992, 0.056], ["Ga", 0.9991, 0.8336, 0.0569], ["Ga", 1.0, 0.3323, 0.0557], ["N", 0.0, 0.5, 0.0687], ["N", 0.1667, 0.8333, 0.0687], ["N", 0.0, 0.0, 0.0687], ["N", 0.1667, 0.3333, 0.0687], ["N", 0.3333, 0.6667, 0.0687], ["N", 0.3333, 0.1667, 0.0687], ["N", 0.5, 0.5, 0.0687], ["N", 0.6667, 0.8333, 0.0687], ["N", 0.5, 0.0, 0.0687], ["N", 0.6667, 0.3333, 0.0687], ["N", 0.8333, 0.6667, 0.0687], ["N", 0.8333, 0.1667, 0.0687], ["Ga", 0.0, 0.5, 0.1102], ["Ga", 0.1667, 0.8333, 0.1102], ["Ga", 0.0, 0.0, 0.1102], ["Ga", 0.1667, 0.3333, 0.1102], ["Ga", 0.3333, 0.6667, 0.1102], ["Ga", 0.3333, 0.1667, 0.1102], ["Ga", 0.5, 0.5, 0.1102], ["Ga", 0.6667, 0.8333, 0.1102], ["Ga", 0.5, 0.0, 0.1102], ["Ga", 0.6667, 0.3333, 0.1102], ["Ga", 0.8333, 0.6667, 0.1102], ["Ga", 0.8333, 0.1667, 0.1102], ["N", 0.1667, 0.6667, 0.1238], ["N", 0.3333, 1.0, 0.1238], ["N", 0.1667, 0.1667, 0.1238], ["N", 0.3333, 0.5, 0.1238], ["N", 0.5, 0.8333, 0.1238], ["N", 0.5, 0.3333, 0.1238], ["N", 0.6667, 0.6667, 0.1238], ["N", 0.8333, 1.0, 0.1238], ["N", 0.6667, 0.1667, 0.1238], ["N", 0.8333, 0.5, 0.1238], ["N", 0.0, 0.8333, 0.1238], ["N", 1.0, 0.3333, 0.1238], ["Ga", 0.1667, 0.6667, 0.1654], ["Ga", 0.3333, 1.0, 0.1654], ["Ga", 0.1667, 0.1667, 0.1654], ["Ga", 0.3333, 0.5, 0.1654], ["Ga", 0.5, 0.8333, 0.1654], ["Ga", 0.5, 0.3333, 0.1654], ["Ga", 0.6667, 0.6667, 0.1654], ["Ga", 0.8333, 1.0, 0.1654], ["Ga", 0.6667, 0.1667, 0.1654], ["Ga", 0.8333, 0.5, 0.1654], ["Ga", 0.0, 0.8333, 0.1654], ["Ga", 1.0, 0.3333, 0.1654], ["N", 0.0, 0.5, 0.1789], ["N", 0.1667, 0.8333, 0.1789], ["N", 0.0, 0.0, 0.1789], ["N", 0.1667, 0.3333, 0.1789], ["N", 0.3333, 0.6667, 0.1789], ["N", 0.3333, 0.1667, 0.1789], ["N", 0.5, 0.5, 0.1789], ["N", 0.6667, 0.8333, 0.1789], ["N", 0.5, 0.0, 0.1789], ["N", 0.6667, 0.3333, 0.1789], ["N", 0.8333, 0.6667, 0.1789], ["N", 0.8333, 0.1667, 0.1789], ["Ga", 0.0, 0.5, 0.2205], ["Ga", 0.1667, 0.8333, 0.2205], ["Ga", 0.0, 0.0, 0.2205], ["Ga", 0.1667, 0.3333, 0.2205], ["Ga", 0.3333, 0.6667, 0.2205], ["Ga", 0.3333, 0.1667, 0.2205], ["Ga", 0.5, 0.5, 0.2205], ["Ga", 0.6667, 0.8333, 0.2205], ["Ga", 0.5, 0.0, 0.2205], ["Ga", 0.6667, 0.3333, 0.2205], ["Ga", 0.8333, 0.6667, 0.2205], ["Ga", 0.8333, 0.1667, 0.2205], ["N", 0.1667, 0.6667, 0.2341], ["N", 0.3333, 1.0, 0.2341], ["N", 0.1667, 0.1667, 0.2341], ["N", 0.3333, 0.5, 0.2341], ["N", 0.5, 0.8333, 0.2341], ["N", 0.5, 0.3333, 0.2341], ["N", 0.6667, 0.6667, 0.2341], ["N", 0.8333, 1.0, 0.2341], ["N", 0.6667, 0.1667, 0.2341], ["N", 0.8333, 0.5, 0.2341], ["N", 0.0, 0.8333, 0.2341], ["N", 1.0, 0.3333, 0.2341], ["H", 0.3333, 1.0, 0.2557], ["H", 0.1667, 0.1667, 0.2557], ["H", 0.3333, 0.5, 0.2557], ["H", 0.5, 0.8333, 0.2557], ["H", 0.6667, 0.6667, 0.2557], ["H", 0.6667, 0.1667, 0.2557], ["H", 0.8333, 0.5, 0.2557], ["H", 0.0, 0.8333, 0.2557], ["H", 1.0, 0.3333, 0.2557], ["Si", 0.4781, 0.5231, 0.7566], ["O", 0.5454, 0.2876, 0.8125], ["O", 0.359, 0.979, 0.7562], ["Si", 0.4265, 0.5401, 0.847], ["O", 0.2121, 0.734, 0.8154], ["O", 0.3041, 0.0118, 0.7039], ["O", 0.8389, 0.1144, 0.7832], ["O", 0.5374, 0.028, 0.6293], ["O", 0.5738, 0.672, 0.8536], ["Si", 0.0275, 0.3134, 0.6469], ["O", 0.5174, 0.7046, 0.9203], ["O", 0.61, 0.1636, 0.7745], ["Si", 0.2314, 0.2443, 0.7627], ["Si", 0.6708, 0.2725, 0.7999], ["Si", 0.8316, 0.8899, 0.6505], ["Si", 0.8262, 0.9976, 0.8053], ["O", 0.8334, 0.1966, 0.962], ["O", 0.0074, 0.7143, 0.6293], ["O", 0.7261, 0.4162, 0.7363], ["Lu", 0.5524, 0.1946, 0.9238], ["Si", 0.9274, 0.194, 0.7549], ["O", 0.9633, 0.4764, 0.9613], ["Si", 0.8702, 0.1252, 0.6915], ["O", 0.1064, 0.0473, 0.8646], ["O", 0.83, 0.24, 0.8726], ["O", 0.2602, 0.6403, 0.9105], ["O", 0.3256, 0.3966, 0.7484], ["O", 0.4003, 0.9766, 0.904], ["O", 0.0666, 0.9007, 0.675], ["O", 0.88, 0.6611, 0.9626], ["O", 0.2257, 0.1179, 0.7449], ["O", 0.57, 0.9265, 0.7549], ["O", 0.1, 0.8457, 0.7356], ["Si", 0.2988, 0.2845, 0.9339], ["O", 0.3453, 0.9684, 0.8481], ["O", 0.9716, 0.9757, 0.6314], ["O", 0.2965, 0.2459, 0.7937], ["O", 0.0755, 0.4897, 0.8707], ["O", 0.5576, 0.1975, 0.8786], ["Si", 0.2959, 0.2713, 0.6501], ["O", 0.4765, 0.8302, 0.8055], ["O", 0.0744, 0.2566, 0.8743], ["O", 0.8244, 0.7387, 0.6584], ["O", 0.692, 0.3697, 0.9601], ["O", 0.1861, 0.3232, 0.6367], ["O", 0.0126, 0.2663, 0.6799], ["O", 0.5747, 0.1208, 0.722], ["Si", 0.1927, 0.8307, 0.8399], ["O", 0.049, 0.4606, 0.6357], ["Si", 0.0122, 0.9391, 0.8395], ["Si", 0.6451, 0.7046, 0.9399], ["Si", 0.3434, 0.7147, 0.8229], ["O", 0.8353, 0.509, 0.9143], ["O", 0.6679, 0.4051, 0.6321], ["O", 0.6978, 0.8362, 0.9611], ["O", 0.3171, 0.4408, 0.93], ["O", 0.9798, 0.3437, 0.9169], ["Si", 0.5861, 0.1086, 0.6884], ["O", 0.4864, 0.9442, 0.6797], ["O", 0.3469, 0.755, 0.6349], ["O", 0.8354, 0.6819, 0.7233], ["Si", 0.8587, 0.4372, 0.7552], ["Si", 0.2408, 0.5905, 0.8769], ["O", 0.1587, 0.1694, 0.9173], ["O", 0.8937, 0.0143, 0.8966], ["Si", 0.4477, 0.3529, 0.8073], ["O", 0.3334, 0.6719, 0.9597], ["O", 0.1533, 0.8264, 0.9676], ["Si", 0.9891, 0.6975, 0.7225], ["Si", 0.9883, 0.3308, 0.883], ["Lu", 0.9205, 0.6974, 0.889], ["Si", 0.7014, 0.528, 0.7183], ["O", 0.9936, 0.944, 0.9636], ["O", 0.464, 0.0153, 0.9586], ["O", 0.7824, 0.0201, 0.8376], ["O", 0.7106, 0.8512, 0.7911], ["O", 0.0651, 0.8178, 0.9205], ["O", 0.6877, 0.8453, 0.6339], ["O", 0.8809, 0.1082, 0.7255], ["Si", 0.2465, 0.9892, 0.736], ["O", 0.5425, 0.2144, 0.6731], ["O", 0.5892, 0.993, 0.8666], ["O", 0.2308, 0.1613, 0.6756], ["O", 0.6837, 0.4808, 0.6857], ["O", 0.0802, 0.2276, 0.764], ["O", 0.3373, 0.7294, 0.8581], ["Si", 0.56, 0.8163, 0.7783], ["O", 0.4801, 0.6669, 0.763], ["O", 0.328, 0.1878, 0.6271], ["O", 0.4299, 0.2768, 0.9227], ["O", 0.0005, 0.6599, 0.6887], ["Si", 0.0184, 0.8238, 0.9522], ["O", 0.9697, 0.0024, 0.8125], ["Si", 0.5258, 0.0443, 0.7518], ["O", 0.102, 0.7454, 0.8669], ["Si", 0.4625, 0.0342, 0.8725], ["O", 0.4503, 0.3983, 0.659], ["O", 0.9891, 0.5856, 0.7451], ["O", 0.7522, 0.7251, 0.9141], ["Si", 0.9723, 0.3298, 0.9503], ["O", 0.1059, 0.8888, 0.8229], ["O", 0.5702, 0.5622, 0.9592], ["Si", 0.9747, 0.7445, 0.6624], ["Si", 0.7265, 0.1212, 0.8509], ["O", 0.9119, 0.3285, 0.7496], ["O", 0.5314, 0.4821, 0.7852], ["O", 0.2874, 0.9487, 0.65], ["Si", 0.8346, 0.502, 0.9476], ["O", 0.7476, 0.1574, 0.6827], ["O", 0.8052, 0.4157, 0.7883], ["O", 0.8442, 0.9793, 0.6786], ["O", 0.3215, 0.5029, 0.8742], ["Lu", 0.7142, 0.8416, 0.8784], ["Si", 0.2293, 0.0122, 0.6747], ["Si", 0.0553, 0.1153, 0.8896], ["O", 0.2929, 0.2576, 0.9683], ["Lu", 0.2959, 0.8378, 0.9356], ["O", 0.4275, 0.4007, 0.8382], ["Si", 0.5858, 0.3709, 0.6619], ["Si", 0.4151, 0.9099, 0.6485], ["O", 0.1134, 0.3553, 0.9641], ["Si", 0.3584, 0.5995, 0.9313], ["O", 0.342, 0.5679, 0.8204], ["O", 0.8998, 0.1858, 0.6307], ["O", 0.8757, 0.8142, 0.8564], ["O", 0.7122, 0.2037, 0.825], ["O", 0.5708, 0.5392, 0.7293]]}, "structure_after_r2scan": {"lattice_angstrom": [[9.567, 5.524, 0.0], [-9.567, 5.524, 0.0], [0.0, 0.0, 47.12]], "sites_fractional": [["Ga", 0.0063, 0.4971, 0.5995], ["Ga", 0.1662, 0.833, 0.5943], ["Ga", 0.9948, 0.9993, 0.5945], ["Ga", 0.1696, 0.3322, 0.594], ["Ga", 0.3398, 0.682, 0.5989], ["Ga", 0.3307, 0.1633, 0.5905], ["Ga", 0.5075, 0.5019, 0.5914], ["Ga", 0.6701, 0.8377, 0.5956], ["Ga", 0.5083, 0.0047, 0.5924], ["Ga", 0.6684, 0.3367, 0.5968], ["Ga", 0.8528, 0.668, 0.5991], ["Ga", 0.8388, 0.1688, 0.594], ["N", 0.1674, 0.6662, 0.5835], ["N", 0.3335, 0.9962, 0.5806], ["N", 0.1617, 0.1657, 0.5799], ["N", 0.3392, 0.5075, 0.585], ["N", 0.504, 0.8336, 0.5808], ["N", 0.5011, 0.3336, 0.5806], ["N", 0.6788, 0.6676, 0.5843], ["N", 0.8313, 0.0008, 0.5799], ["N", 0.6742, 0.1758, 0.5815], ["N", 0.8407, 0.4989, 0.5835], ["N", 0.0044, 0.8362, 0.5813], ["N", 0.008, 0.3375, 0.5808], ["Ga", 0.1658, 0.6654, 0.5414], ["Ga", 0.3326, 0.998, 0.5395], ["Ga", 0.1642, 0.1661, 0.5394], ["Ga", 0.3331, 0.5018, 0.5409], ["Ga", 0.5005, 0.8327, 0.5403], ["Ga", 0.5013, 0.3332, 0.5394], ["Ga", 0.6708, 0.6687, 0.5411], ["Ga", 0.833, 0.0004, 0.5398], ["Ga", 0.6686, 0.1689, 0.5403], ["Ga", 0.8353, 0.5001, 0.5418], ["Ga", 0.0003, 0.8336, 0.5403], ["Ga", 0.0005, 0.3344, 0.5403], ["N", 0.0, 0.5, 0.5267], ["N", 0.1667, 0.8333, 0.5267], ["N", 0.0, 0.0, 0.5267], ["N", 0.1667, 0.3333, 0.5267], ["N", 0.3333, 0.6667, 0.5267], ["N", 0.3333, 0.1667, 0.5267], ["N", 0.5, 0.5, 0.5267], ["N", 0.6667, 0.8333, 0.5267], ["N", 0.5, 0.0, 0.5267], ["N", 0.6667, 0.3333, 0.5267], ["N", 0.8333, 0.6667, 0.5267], ["N", 0.8333, 0.1667, 0.5267], ["Ga", 0.0, 0.5, 0.4852], ["Ga", 0.1667, 0.8333, 0.4852], ["Ga", 0.0, 0.0, 0.4852], ["Ga", 0.1667, 0.3333, 0.4852], ["Ga", 0.3333, 0.6667, 0.4852], ["Ga", 0.3333, 0.1667, 0.4852], ["Ga", 0.5, 0.5, 0.4852], ["Ga", 0.6667, 0.8333, 0.4852], ["Ga", 0.5, 0.0, 0.4852], ["Ga", 0.6667, 0.3333, 0.4852], ["Ga", 0.8333, 0.6667, 0.4852], ["Ga", 0.8333, 0.1667, 0.4852], ["N", 0.1667, 0.6667, 0.4716], ["N", 0.3333, 1.0, 0.4716], ["N", 0.1667, 0.1667, 0.4716], ["N", 0.3333, 0.5, 0.4716], ["N", 0.5, 0.8333, 0.4716], ["N", 0.5, 0.3333, 0.4716], ["N", 0.6667, 0.6667, 0.4716], ["N", 0.8333, 1.0, 0.4716], ["N", 0.6667, 0.1667, 0.4716], ["N", 0.8333, 0.5, 0.4716], ["N", 0.0, 0.8333, 0.4716], ["N", 1.0, 0.3333, 0.4716], ["Ga", 0.1667, 0.6667, 0.4301], ["Ga", 0.3333, 1.0, 0.4301], ["Ga", 0.1667, 0.1667, 0.4301], ["Ga", 0.3333, 0.5, 0.4301], ["Ga", 0.5, 0.8333, 0.4301], ["Ga", 0.5, 0.3333, 0.4301], ["Ga", 0.6667, 0.6667, 0.4301], ["Ga", 0.8333, 1.0, 0.4301], ["Ga", 0.6667, 0.1667, 0.4301], ["Ga", 0.8333, 0.5, 0.4301], ["Ga", 0.0, 0.8333, 0.4301], ["Ga", 1.0, 0.3333, 0.4301], ["N", 0.0, 0.5, 0.4165], ["N", 0.1667, 0.8333, 0.4165], ["N", 0.0, 0.0, 0.4165], ["N", 0.1667, 0.3333, 0.4165], ["N", 0.3333, 0.6667, 0.4165], ["N", 0.3333, 0.1667, 0.4165], ["N", 0.5, 0.5, 0.4165], ["N", 0.6667, 0.8333, 0.4165], ["N", 0.5, 0.0, 0.4165], ["N", 0.6667, 0.3333, 0.4165], ["N", 0.8333, 0.6667, 0.4165], ["N", 0.8333, 0.1667, 0.4165], ["Ga", 0.0, 0.5, 0.375], ["Ga", 0.1667, 0.8333, 0.375], ["Ga", 0.0, 0.0, 0.375], ["Ga", 0.1667, 0.3333, 0.375], ["Ga", 0.3333, 0.6667, 0.375], ["Ga", 0.3333, 0.1667, 0.375], ["Ga", 0.5, 0.5, 0.375], ["Ga", 0.6667, 0.8333, 0.375], ["Ga", 0.5, 0.0, 0.375], ["Ga", 0.6667, 0.3333, 0.375], ["Ga", 0.8333, 0.6667, 0.375], ["Ga", 0.8333, 0.1667, 0.375], ["N", 0.1667, 0.6667, 0.3614], ["N", 0.3333, 1.0, 0.3614], ["N", 0.1667, 0.1667, 0.3614], ["N", 0.3333, 0.5, 0.3614], ["N", 0.5, 0.8333, 0.3614], ["N", 0.5, 0.3333, 0.3614], ["N", 0.6667, 0.6667, 0.3614], ["N", 0.8333, 1.0, 0.3614], ["N", 0.6667, 0.1667, 0.3614], ["N", 0.8333, 0.5, 0.3614], ["N", 0.0, 0.8333, 0.3614], ["N", 1.0, 0.3333, 0.3614], ["H", 0.3333, 1.0, 0.3397], ["H", 0.1667, 0.1667, 0.3397], ["H", 0.3333, 0.5, 0.3397], ["H", 0.5, 0.8333, 0.3397], ["H", 0.6667, 0.6667, 0.3397], ["H", 0.6667, 0.1667, 0.3397], ["H", 0.8333, 0.5, 0.3397], ["H", 0.0, 0.8333, 0.3397], ["H", 1.0, 0.3333, 0.3397], ["Ga", 0.9989, 0.4966, 0.0028], ["Ga", 0.1665, 0.8345, 0.0058], ["Ga", 0.9947, 0.9935, 0.0006], ["Ga", 0.1645, 0.3262, 0.9985], ["Ga", 0.3341, 0.6628, 0.9998], ["Ga", 0.3247, 0.1736, 0.9997], ["Ga", 0.5066, 0.5042, 0.9964], ["Ga", 0.6675, 0.8339, 0.9987], ["Ga", 0.4937, 0.0023, 0.997], ["Ga", 0.6649, 0.3321, 0.0001], ["Ga", 0.8321, 0.6649, 0.0038], ["Ga", 0.8295, 0.1659, 0.0007], ["N", 0.1678, 0.6636, 0.0141], ["N", 0.3323, 0.0079, 0.0137], ["N", 0.1552, 0.1603, 0.0151], ["N", 0.3352, 0.4961, 0.0117], ["N", 0.4983, 0.8354, 0.0119], ["N", 0.5002, 0.336, 0.0123], ["N", 0.6671, 0.6678, 0.0141], ["N", 0.8309, 0.9998, 0.0132], ["N", 0.6605, 0.1642, 0.013], ["N", 0.8317, 0.4973, 0.0146], ["N", 0.9964, 0.8294, 0.0163], ["N", 0.9972, 0.3314, 0.0152], ["Ga", 0.1672, 0.6652, 0.0557], ["Ga", 0.3354, 0.0033, 0.0551], ["Ga", 0.1648, 0.166, 0.0555], ["Ga", 0.3337, 0.4987, 0.0539], ["Ga", 0.5003, 0.8345, 0.054], ["Ga", 0.5, 0.3345, 0.0542], ["Ga", 0.6656, 0.6667, 0.0551], ["Ga", 0.8331, 1.0, 0.0547], ["Ga", 0.6655, 0.166, 0.0546], ["Ga", 0.8328, 0.4991, 0.0559], ["Ga", 0.999, 0.8336, 0.0567], ["Ga", 0.9999, 0.3323, 0.0555], ["N", 0.0, 0.5, 0.0687], ["N", 0.1667, 0.8333, 0.0687], ["N", 0.0, 0.0, 0.0687], ["N", 0.1667, 0.3333, 0.0687], ["N", 0.3333, 0.6667, 0.0687], ["N", 0.3333, 0.1667, 0.0687], ["N", 0.5, 0.5, 0.0687], ["N", 0.6667, 0.8333, 0.0687], ["N", 0.5, 0.0, 0.0687], ["N", 0.6667, 0.3333, 0.0687], ["N", 0.8333, 0.6667, 0.0687], ["N", 0.8333, 0.1667, 0.0687], ["Ga", 0.0, 0.5, 0.1102], ["Ga", 0.1667, 0.8333, 0.1102], ["Ga", 0.0, 0.0, 0.1102], ["Ga", 0.1667, 0.3333, 0.1102], ["Ga", 0.3333, 0.6667, 0.1102], ["Ga", 0.3333, 0.1667, 0.1102], ["Ga", 0.5, 0.5, 0.1102], ["Ga", 0.6667, 0.8333, 0.1102], ["Ga", 0.5, 0.0, 0.1102], ["Ga", 0.6667, 0.3333, 0.1102], ["Ga", 0.8333, 0.6667, 0.1102], ["Ga", 0.8333, 0.1667, 0.1102], ["N", 0.1667, 0.6667, 0.1238], ["N", 0.3333, 1.0, 0.1238], ["N", 0.1667, 0.1667, 0.1238], ["N", 0.3333, 0.5, 0.1238], ["N", 0.5, 0.8333, 0.1238], ["N", 0.5, 0.3333, 0.1238], ["N", 0.6667, 0.6667, 0.1238], ["N", 0.8333, 1.0, 0.1238], ["N", 0.6667, 0.1667, 0.1238], ["N", 0.8333, 0.5, 0.1238], ["N", 0.0, 0.8333, 0.1238], ["N", 1.0, 0.3333, 0.1238], ["Ga", 0.1667, 0.6667, 0.1654], ["Ga", 0.3333, 1.0, 0.1654], ["Ga", 0.1667, 0.1667, 0.1654], ["Ga", 0.3333, 0.5, 0.1654], ["Ga", 0.5, 0.8333, 0.1654], ["Ga", 0.5, 0.3333, 0.1654], ["Ga", 0.6667, 0.6667, 0.1654], ["Ga", 0.8333, 1.0, 0.1654], ["Ga", 0.6667, 0.1667, 0.1654], ["Ga", 0.8333, 0.5, 0.1654], ["Ga", 0.0, 0.8333, 0.1654], ["Ga", 1.0, 0.3333, 0.1654], ["N", 0.0, 0.5, 0.1789], ["N", 0.1667, 0.8333, 0.1789], ["N", 0.0, 0.0, 0.1789], ["N", 0.1667, 0.3333, 0.1789], ["N", 0.3333, 0.6667, 0.1789], ["N", 0.3333, 0.1667, 0.1789], ["N", 0.5, 0.5, 0.1789], ["N", 0.6667, 0.8333, 0.1789], ["N", 0.5, 0.0, 0.1789], ["N", 0.6667, 0.3333, 0.1789], ["N", 0.8333, 0.6667, 0.1789], ["N", 0.8333, 0.1667, 0.1789], ["Ga", 0.0, 0.5, 0.2205], ["Ga", 0.1667, 0.8333, 0.2205], ["Ga", 0.0, 0.0, 0.2205], ["Ga", 0.1667, 0.3333, 0.2205], ["Ga", 0.3333, 0.6667, 0.2205], ["Ga", 0.3333, 0.1667, 0.2205], ["Ga", 0.5, 0.5, 0.2205], ["Ga", 0.6667, 0.8333, 0.2205], ["Ga", 0.5, 0.0, 0.2205], ["Ga", 0.6667, 0.3333, 0.2205], ["Ga", 0.8333, 0.6667, 0.2205], ["Ga", 0.8333, 0.1667, 0.2205], ["N", 0.1667, 0.6667, 0.2341], ["N", 0.3333, 1.0, 0.2341], ["N", 0.1667, 0.1667, 0.2341], ["N", 0.3333, 0.5, 0.2341], ["N", 0.5, 0.8333, 0.2341], ["N", 0.5, 0.3333, 0.2341], ["N", 0.6667, 0.6667, 0.2341], ["N", 0.8333, 1.0, 0.2341], ["N", 0.6667, 0.1667, 0.2341], ["N", 0.8333, 0.5, 0.2341], ["N", 0.0, 0.8333, 0.2341], ["N", 1.0, 0.3333, 0.2341], ["H", 0.3333, 1.0, 0.2557], ["H", 0.1667, 0.1667, 0.2557], ["H", 0.3333, 0.5, 0.2557], ["H", 0.5, 0.8333, 0.2557], ["H", 0.6667, 0.6667, 0.2557], ["H", 0.6667, 0.1667, 0.2557], ["H", 0.8333, 0.5, 0.2557], ["H", 0.0, 0.8333, 0.2557], ["H", 1.0, 0.3333, 0.2557], ["Si", 0.4521, 0.4996, 0.7581], ["O", 0.524, 0.2679, 0.8151], ["O", 0.3285, 0.9495, 0.7566], ["Si", 0.4143, 0.5273, 0.8481], ["O", 0.2054, 0.7267, 0.8163], ["O", 0.2762, 0.9882, 0.705], ["O", 0.8122, 0.0919, 0.783], ["O", 0.518, 0.0239, 0.6298], ["O", 0.5635, 0.6586, 0.8537], ["Si", 0.0155, 0.3061, 0.6472], ["O", 0.5091, 0.6969, 0.9205], ["O", 0.5741, 0.1377, 0.7759], ["Si", 0.2065, 0.2222, 0.765], ["Si", 0.6436, 0.2491, 0.8006], ["Si", 0.81, 0.8813, 0.6511], ["Si", 0.8091, 0.9778, 0.8047], ["O", 0.8263, 0.1918, 0.9621], ["O", 0.9607, 0.682, 0.6318], ["O", 0.7, 0.3924, 0.7356], ["Lu", 0.5483, 0.1873, 0.9243], ["Si", 0.9072, 0.1774, 0.7559], ["O", 0.9596, 0.4715, 0.9611], ["Si", 0.8567, 0.1211, 0.6924], ["O", 0.097, 0.0406, 0.8637], ["O", 0.8266, 0.2314, 0.8705], ["O", 0.2504, 0.6311, 0.9115], ["O", 0.298, 0.3747, 0.7507], ["O", 0.3934, 0.969, 0.9042], ["O", 0.0424, 0.8817, 0.6748], ["O", 0.8756, 0.6566, 0.9626], ["O", 0.2, 0.0969, 0.7464], ["O", 0.5459, 0.9046, 0.7552], ["O", 0.0679, 0.8272, 0.7365], ["Si", 0.2929, 0.2756, 0.9335], ["O", 0.3414, 0.9633, 0.8481], ["O", 0.9481, 0.9566, 0.631], ["O", 0.2744, 0.2227, 0.7956], ["O", 0.068, 0.483, 0.871], ["O", 0.553, 0.1902, 0.8792], ["Si", 0.275, 0.2482, 0.6499], ["O", 0.4682, 0.8168, 0.8067], ["O", 0.0708, 0.2511, 0.8746], ["O", 0.7935, 0.7306, 0.6615], ["O", 0.6884, 0.3665, 0.9605], ["O", 0.1694, 0.3063, 0.6368], ["O", 0.9981, 0.2614, 0.6803], ["O", 0.5467, 0.0995, 0.7235], ["Si", 0.1874, 0.8268, 0.84], ["O", 0.0446, 0.4554, 0.6356], ["Si", 0.0032, 0.9306, 0.8388], ["Si", 0.6383, 0.6989, 0.9398], ["Si", 0.334, 0.7041, 0.8242], ["O", 0.8312, 0.5026, 0.9145], ["O", 0.6554, 0.3869, 0.633], ["O", 0.69, 0.8309, 0.9608], ["O", 0.3114, 0.4325, 0.9303], ["O", 0.9657, 0.332, 0.9165], ["Si", 0.5683, 0.0963, 0.6901], ["O", 0.4743, 0.9339, 0.6799], ["O", 0.3428, 0.7472, 0.6348], ["O", 0.8017, 0.6601, 0.726], ["Si", 0.8304, 0.4151, 0.7555], ["Si", 0.2328, 0.5833, 0.8777], ["O", 0.1536, 0.1598, 0.9168], ["O", 0.8867, 0.0081, 0.8962], ["Si", 0.4254, 0.3317, 0.8091], ["O", 0.3288, 0.6648, 0.9601], ["O", 0.148, 0.8237, 0.9672], ["Si", 0.9562, 0.6775, 0.7244], ["Si", 0.9815, 0.3226, 0.8826], ["Lu", 0.9117, 0.6878, 0.8882], ["Si", 0.6721, 0.5058, 0.7191], ["O", 0.9876, 0.9398, 0.9635], ["O", 0.461, 0.0097, 0.9588], ["O", 0.767, 0.0013, 0.8372], ["O", 0.6955, 0.8309, 0.7904], ["O", 0.0548, 0.8111, 0.92], ["O", 0.6692, 0.842, 0.6336], ["O", 0.8719, 0.0973, 0.7259], ["Si", 0.2178, 0.9666, 0.7371], ["O", 0.5222, 0.1994, 0.6745], ["O", 0.5827, 0.9838, 0.8676], ["O", 0.2119, 0.1421, 0.676], ["O", 0.6585, 0.468, 0.6859], ["O", 0.0569, 0.2099, 0.767], ["O", 0.3314, 0.7225, 0.8593], ["Si", 0.5432, 0.7973, 0.7787], ["O", 0.4591, 0.646, 0.7642], ["O", 0.2936, 0.1542, 0.627], ["O", 0.4256, 0.2701, 0.9226], ["O", 0.963, 0.6399, 0.6905], ["Si", 0.0122, 0.8199, 0.9517], ["O", 0.9556, 0.9881, 0.8115], ["Si", 0.4962, 0.0188, 0.7529], ["O", 0.0973, 0.7417, 0.867], ["Si", 0.4572, 0.027, 0.8729], ["O", 0.4316, 0.3768, 0.6562], ["O", 0.96, 0.5661, 0.7464], ["O", 0.7447, 0.7179, 0.914], ["Si", 0.9655, 0.323, 0.95], ["O", 0.1008, 0.8838, 0.8226], ["O", 0.5665, 0.5572, 0.9593], ["Si", 0.9376, 0.7237, 0.6642], ["Si", 0.7175, 0.1075, 0.8505], ["O", 0.8868, 0.3087, 0.7501], ["O", 0.5076, 0.4581, 0.7863], ["O", 0.266, 0.9262, 0.651], ["Si", 0.8309, 0.4979, 0.9477], ["O", 0.7326, 0.1536, 0.6854], ["O", 0.7745, 0.3923, 0.7882], ["O", 0.8286, 0.9778, 0.6782], ["O", 0.3135, 0.4959, 0.8758], ["Lu", 0.7062, 0.8326, 0.8778], ["Si", 0.2053, 0.9895, 0.6753], ["Si", 0.0486, 0.1076, 0.8893], ["O", 0.2871, 0.2485, 0.9679], ["Lu", 0.2923, 0.8313, 0.9359], ["O", 0.4076, 0.384, 0.8397], ["Si", 0.5685, 0.3543, 0.6621], ["Si", 0.4014, 0.8998, 0.6489], ["O", 0.1058, 0.3455, 0.9635], ["Si", 0.3508, 0.5907, 0.9316], ["O", 0.3275, 0.5549, 0.8219], ["O", 0.8851, 0.1812, 0.6311], ["O", 0.8676, 0.8056, 0.8557], ["O", 0.6936, 0.1826, 0.8246], ["O", 0.5375, 0.5088, 0.73]]}, "definitions": "The barrier for holes is the channel's valence edge less the insulator's, and that for electrons is the insulator's conduction edge less the channel's. By our own rule, the glass's valence edge passes over one filled level for every 20 anions, which in oxides usually puts it 0.2 to 0.7 eV under the highest, and with nitrogen can put it further. Its conduction edge passes over up to as many empty levels that are spread over fewer than ten atoms.", "run_times": ["r²SCAN and HSE06 on the channel's crystal (4 atoms): 11 s on 16 vCPUs (Intel Xeon).", "melt, quench and vibrations of the glass with PET-MAD, 6 runs (115 atoms): 2,272 to 2,447 s each on 4 vCPUs (AMD EPYC).", "r²SCAN relaxation of the glass in the DFT code, 6 runs (115 atoms): 280 to 426 s each on 16 vCPUs (AMD EPYC, Intel Xeon).", "levels of the glass in the DFT code, once with HSE06 and twice with dielectric-dependent PBE0, 6 runs (115 atoms): 407 to 612 s each on 16 vCPUs (AMD EPYC, Intel Xeon).", "melt and quench of the insulator on the channel with PET-MAD, 10 runs (295 atoms): 1,513 to 5,399 s each on 16 vCPUs (AMD EPYC).", "r²SCAN relaxation of the stack in the DFT code, 10 runs (385 atoms): 357 to 681 s each on 16 vCPUs (AMD EPYC, Intel Xeon)."]}